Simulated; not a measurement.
{"formula": "Ti5Mn4Pt", "space_group": "P4/mmm", "property": "plasma frequency and Fermi velocity", "method": {"name": "r²SCAN", "program": "The DFT code and BoltzTraP2 26.3.1", "known_error": "In our tests on 28 metals, its plasma frequencies missed the measured ones by 13% in the median and were mostly too high, most of all in the magnets Fe and FeSn, at 1.7 and 2.6 times the measured."}, "notes": ["BoltzTraP2 interpolated the bands from 3379 irreducible k-points. The sums over the Fermi surface are at 300 K, without spin–orbit coupling. The plasma frequency is Drude's, unscreened. All electrons are taken to have one mean free path λ, which isn't calculated. Correlations that make electrons heavier are left out.", "These are the figures of the magnetic order that is given, and can change much with that order.", "The remaining notes are on the crystal's structure and ground state.", "r²SCAN can give a metal moments that are too large, or that the real one lacks, and can choose the wrong order."], "caution": "The crystal's structure or ground state is in some doubt; see the notes after the results.", "values": {"plasma_frequency_eV": 3.15, "rms_fermi_velocity_1e5_m_per_s": 3.36, "resistivity_times_mean_free_path_1e-16_ohm_m2": 18.2, "lowest_plasma_frequency_eV": 1.57, "highest_plasma_frequency_eV": 3.7, "resistivity_times_mean_free_path_along_best_axis_1e-16_ohm_m2": 13.3, "resistivity_times_mean_free_path_along_worst_axis_1e-16_ohm_m2": 67.1}, "structure": {"cell": {"a": 3.027, "c": 15.166}, "sites": [["Ti", "1a", 0, 0, 0], ["Ti", "2g", 0, 0, 0.202], ["Ti", "2g", 0, 0, 0.3891], ["Mn", "2h", 0.5, 0.5, 0.0986], ["Mn", "2h", 0.5, 0.5, 0.3002], ["Pt", "1d", 0.5, 0.5, 0.5]], "relaxed_in": "r²SCAN", "starting_structure": "a calculated one from the Alexandria database"}, "ground_state": {"method": "r²SCAN", "program": "dft", "energy_above_hull_meV_per_atom": 31, "magnetic_order": "antiferromagnetic", "kind_of_order_is_decided_in_this_method": false}, "notes_on_the_results": {"notes": ["The plasma frequency is 3.70 eV in the ab plane and 1.57 along c, with a root mean square of 3.15. On their own k-mesh, these sums have 0.47 states per eV and atom at the Fermi level.", "The resistivity times λ is 13.3 × 10⁻¹⁶ Ω m² in the ab plane and 67.1 along c, with a harmonic mean of 18.2.", "The remaining notes are on the crystal's structure and ground state.", "The magnetic order is undecided, since the lowest states are too close to rank with confidence."]}, "run_times": {"this_property": ["r²SCAN single point with band energies, 24 runs (20 atoms, 338 k-points, spin-polarised): from 36 s (bands at 42 k-points) to 2.3 min (bands at 334 k-points) on 16 vCPUs (AMD EPYC), summing to 40 min.", "BoltzTraP2, band interpolation and Boltzmann transport, 5 runs (20 atoms): from 6 s (36 bands, 42 irreducible k-points) to 35 s (40 bands, 1,334 irreducible k-points) on 4 vCPUs (AMD EPYC), summing to 68 s.", "BoltzTraP2, band interpolation and Boltzmann transport (20 atoms, 40 bands, 3,379 irreducible k-points): 86 s on 32 vCPUs (AMD EPYC).", "Together these used 12 vCPU-hours."]}}